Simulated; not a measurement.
{"formula": "Ba2Au4ZnSi3", "space_group": "P-4m2", "property": "optical response and colour of a metal", "method": {"name": "r²SCAN", "program": "dft", "known_error": "In our tests on 21 metals, its reflectance near 633 nm missed the measured one by 4 percentage points in the median, but by 19 to 28 in copper, TiN and AuAl₂, and in an earlier test by 38 in VN."}, "notes": ["The spectrum is that of independent particles, without local fields or spin–orbit coupling. The free electrons' damping isn't calculated, but taken as 0.1 eV. The transitions between bands are smeared by 0.1 eV, and their lifetimes, which would smooth peaks and dips, are left out.", "A reflectance is a flat surface's at normal incidence, and the colour is that of its mirror reflection in daylight. They and ε are means over polarisations. The film is free-standing and has that mean ε, and the sunlight is AM1.5G. The sphere is far smaller than the wavelength, and a value for a range is a mean over photon energy. The dip is the lowest clear local minimum from 390 to 750 nm, and its place is only rough.", "r²SCAN puts the filled d bands of Au too high, so any transitions from them begin too low, in a true metal by some tenths of an eV.", "The lowest plasmon is taken as the first energy at which ε₁ rises through zero with an ε₂ under 2, or under 5 if that zero is sharp. The strongest peak of energy loss can lie far higher. Over 8 eV ε₁ often grazes zero, so the plasmon can be many eV wide, and another zero could have counted. Its energy hasn't been tested against measurement."], "values": {"unscreened_plasma_energy_of_free_electrons_eV": 4.54, "least_unscreened_plasma_energy_over_polarisations_eV": 3.99, "polarisation_of_plasmon_and_onset": "across c", "lowest_plasmon_eV": 12.04, "interband_onset_eV": null, "reflectance_percent": {"450 nm": 49, "550 nm": 57, "633 nm": 54, "650 nm": 54}, "permittivity_at_633_nm": {"ε1": -0.98, "ε2": 18}, "dip_in_reflectance": {"wavelength_nm": 720, "reflectance_percent": 53}, "interband_ε2": {"0.5 eV": 39, "0.75 eV": 31, "1 eV": 29, "1.25 eV": 21, "1.5 eV": 16, "2 eV": 18, "3 eV": 9.9, "5 eV": 5.9}, "plasmonic_quality_−ε1/ε2_at_633_nm": 0.05, "colour_CIELAB": {"L*": 80, "a*": -4, "b*": 6, "C*": 7}, "sunlight_absorbed_by_an_opaque_piece_percent": 41, "daylight_through_a_10_nm_film_percent": 26, "width_of_hyperbolic_range_eV": 0.0, "absorption_of_a_small_sphere_in_water_um2_per_um3": {"400 to 700 nm": 20, "700 to 1350 nm": 6.7}, "mean_interband_ε2_from_800_to_2500_nm": 26}, "structure": {"cell": {"a": 4.556, "c": 10.354}, "sites": [["Ba", "2g", 0, 0.5, 0.2513], ["Au", "1a", 0, 0, 0], ["Au", "1b", 0.5, 0.5, 0], ["Au", "2g", 0, 0.5, 0.623], ["Zn", "1c", 0.5, 0.5, 0.5], ["Si", "1d", 0, 0, 0.5], ["Si", "2g", 0, 0.5, 0.8754]], "relaxed_in": "r²SCAN", "starting_structure": "a calculated one from the Alexandria database"}, "ground_state": {"method": "r²SCAN", "program": "dft", "energy_above_hull_meV_per_atom": 42, "magnetic_order": "none"}, "notes_on_the_results": {"notes": ["The free electrons' plasma energy is 4.54 eV (4.8 across c and 4.0 along c). The plasmon is given for light polarised across c, where the crystal conducts best. That polarisation's ε₁ first rises through zero at 1.57 eV, but with an ε₂ of 17 that is too damped to count as a plasmon. The lowest zero that is sharp, or has little loss, is the plasmon at 12.04 eV.", "For light polarised across c, the ε₂ of the transitions between bands is already over 1 at 0.3 eV, the lowest energy that is looked at, so no onset is given. A clear window, in which it stays under 1 just above the plasmon, is looked for only where the plasmon lies under 5 eV.", "At 633 nm, by axis, ε is 1.0 + 21i across c and −5.0 + 13i along c. Depending on the polarisation, it reflects 54% across c and 56% along c, a contrast of 2 points.", "The absorption of a small sphere of it in water has no strong, clear peak between 0.5 and 5 eV, but rises to 68 μm² per μm³ by 5 eV. The sphere's plasmon needs ε₁ near −3.5 and a small ε₂.", "From 2.72 eV to 4.44 eV, ε₁ is negative for one polarisation and positive for another, and that is the widest of several such stretches. But to count as hyperbolic it has to be larger in size than ε₂ in both, and no such range is 0.05 eV wide. Within that stretch it comes nearest at 2.96 eV, where ε is −4.7 + 11i across c and 2.8 + 7.5i along c."]}, "run_times": {"this_property": ["r²SCAN single point with independent-particle optics (10 atoms, 294 k-points, 147-point k-mesh for the optics, 134 bands, k·p interpolation between the k-points): 87 s on 4 vCPUs (AMD EPYC)."]}}